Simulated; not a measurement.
{"formula": "Ba(OH)2·H2O", "space_group": "Pmc2_1", "property": "Bader charges", "method": {"name": "r²SCAN+rVV10, with Bader's analysis of the density", "program": "our DFT code", "known_error": "In our tests on over 100 crystals, our DFT code's and VASP's mean charges of an element differed by 0.01 e in the median, and by about 0.3 e at most, in perchlorates, where our DFT code's match a calculation with all the electrons."}, "notes": ["Sites are numbered by element in the order of the structure's list, and are given only where an element's atoms differ by 0.05 e or more.", "A Bader charge is not an oxidation state: in a salt it's usually smaller, and in an alloy it also counts how the atoms share the space.", "Our own script averages the atoms' charges, and gives any maximum of the density on a bond between two like atoms of a non-metal or metalloid to those atoms.", "The remaining notes are on the crystal's structure and ground state.", "The gap in r²SCAN+rVV10 is typically 20 to 30% too narrow, by our tests."], "structure": {"cell": {"a": 3.914, "b": 6.259, "c": 6.77}, "sites": [["Ba", "2a", 0, 0.1503, 0], ["O", "2a", 0, 0.2925, 0.3934], ["O", "2b", 0.5, 0.0613, 0.7176], ["O", "2b", 0.5, 0.4717, 0.0336], ["H", "2b", 0.5, 0.1916, 0.6407], ["H", "2b", 0.5, 0.4843, 0.1759], ["H", "4c", 0.2004, 0.3732, 0.448]], "relaxed_in": "r²SCAN+rVV10", "starting_structure": "a calculated one from the Materials Project"}, "values": {"mean_charges_e": {"Ba": 1.63, "O": -1.32, "H": 0.58}, "charges_of_unlike_sites_e": {"H1": 0.53, "H2": 0.54, "H3": 0.62}, "mean_basin_volumes_Å3": {"Ba": 24.0, "O": 16.9, "H": 2.1}}, "ground_state": {"method": "r²SCAN+rVV10", "program": "our DFT code", "energy_above_hull_meV_per_atom": 0, "magnetic_order": "none"}, "run_times": {"this_property": ["Our DFT code, r²SCAN+rVV10 single point with Bader charges (16 atoms, 224 k-points): 22 s on 4 vCPUs (AMD EPYC)."]}}